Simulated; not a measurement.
{"material": "PdCoO₂ on GaN(000-1)", "family": "contacts to nitride semiconductors", "design": {"semiconductor": "GaN", "face": "(000-1)", "contact": "PdCoO2"}, "name": "PdCoO₂ on GaN(000-1)", "semiconductor": "GaN", "semiconductor_face": "(000-1)", "contact": "PdCoO2", "contact_structure": "delafossite", "contact_space_group": "R-3m", "spin": "none, so any magnetic order is left out", "terminating_element": null, "segregated_element": null, "method": "Periodic cells of alternating semiconductor and contact, each with two interfaces and its own orientation of the contact, which takes the strain. The learned potential PET-MAD chose each cell's endings and arrangement. Our DFT code then relaxed all but the semiconductor's middle in r²SCAN (PAW, 480 eV). A barrier joins r²SCAN's Fermi level to the bulk's HSE06 band edges through the electrostatic potential in that middle, with spin–orbit coupling in the valence edge. It is the named face's, and the interface energy is the mean of that face's and the opposite one's. The interface energy is against the bulk semiconductor and the strained contact, whose strain energy is the learned potential's, at the chemical potentials given, which are in the middle of any range that is left free, and against the pure element for any added atoms. That with no reservoir has each cell at the potentials that favour it least, of those that the two crystals allow. A relaxation has settled once its forces are under 0.12 eV/Å and the next step promises under 0.03 eV, or once they are under 0.35 eV/Å and two steps have gained under 0.03 eV.", "check_against_measurements": {"summary": "This method failed its comparison with measurements on such contacts. Against published electron barriers of 13 contacts on GaN and AlN, it was 1.16 eV off (root mean square), though studies of n-type and p-type layers differ by more than that among themselves. Within one study, the difference between two contacts was 1.00 eV off, which is worse than the 0.42 eV of predicting none. AlGaN₂, BN, most compounds and interface energies are unchecked. That comparison came before the search was made to favour stoichiometric faces, and a rerun of most of its cases was still worse than predicting none. The calculated gaps of GaN and AlN are 3.15 and 5.61 eV, against a measured 3.43 (Liu et al., MRS Proceedings) and 6.02 (Physical Review B 82, 075208, 2010). So these values are this method's, and aren't known to be a real contact's.", "properties": {}}, "notes": ["on this polar face the barrier is rough, as the potential's slope in the semiconductor's middle is followed in a straight line to the face", "every interface is clean and at 0 K; the search lets the outer 3 to 4 Å of each crystal mix, which for a reactive metal can take up most or all of the contact, as that may be only 11 Å thick", "the search is short and can miss the lowest arrangement, and the barriers have no image lowering or band bending", "the k-mesh is shifted to leave out the zone's centre, so states at a band's very edge aren't sampled; a negative barrier means that the Fermi level lies in the band, and its size is rough", "VASP supplied the band edges' small steps from the k-mesh to the true extrema, and the spin–orbit shift", "in choosing the cells, any more or less N than a stoichiometric face has was priced at whichever end of the semiconductor's range of chemical potentials favours it least", "the search could add or remove outer atoms, so the element that meets the contact needn't be the one that usually ends this face"], "caution": "Some of these results are doubtful; see the notes after them.", "electron_barrier_eV": -0.09, "hole_barrier_eV": 3.24, "hse06_band_gap_eV": 3.15, "interface_energy_J_per_m2": -1.65, "interface_energy_with_no_reservoir_J_per_m2": 0.63, "values_are": "means over the cells", "cells_without_a_result": 0, "barrier_standard_error_eV": 0.27, "barrier_standard_error_is": "from the 0.27 eV by which such a contact's cells usually scatter", "chemical_potentials_against_the_elements_eV": {"Ga": -0.65, "N": -0.65, "Pd": -1.44, "Co": -1.44, "O": -0.72}, "cells": [{"contact_face": "(0001)", "contact_strains_percent": [-0.5, -0.5], "area_angstrom2": 61.6, "formula": "Co18Ga70N63O45Pd18", "electron_barrier_eV": -0.09, "hole_barrier_eV": 3.24, "interface_energy_J_per_m2": -1.65, "rough_electron_barrier_at_the_opposite_face_eV": 0.75, "k_mesh": [4, 4, 1], "largest_force_eV_per_angstrom": 0.013, "relaxation_settled": true, "thickest_mixed_layer_angstrom": 0.0, "contact_atoms": 81, "contact_atoms_over_3.6_angstrom_from_the_semiconductors": 45, "structure_from_the_learned_potential": {"lattice_angstrom": [[6.377, 5.523, 0.0], [-7.971, 2.761, 0.0], [1.058, -3.674, 37.736]], "species": ["O", "O", "O", "O", "O", "O", "O", "O", "O", "Co", "Co", "Co", "Co", "Co", "Co", "Co", "Co", "Co", "O", "O", "O", "O", "O", "O", "O", "O", "O", "Ga", "Ga", "Ga", "Ga", "Ga", "Ga", "Ga", "N", "N", "N", "N", "N", "N", "N", "Ga", "Ga", "Ga", "Ga", "Ga", "Ga", "Ga", "N", "N", "N", "N", "N", "N", "N", "Ga", "Ga", "Ga", "Ga", "Ga", "Ga", "Ga", "N", "N", "N", "N", "N", "N", "N", "Ga", "Ga", "Ga", "Ga", "Ga", "Ga", "Ga", "N", "N", "N", "N", "N", "N", "N", "Ga", "Ga", "Ga", "Ga", "Ga", "Ga", "Ga", "N", "N", "N", "N", "N", "N", "N", "Ga", "Ga", "Ga", "Ga", "Ga", "Ga", "Ga", "N", "N", "N", "N", "N", "N", "N", "Ga", "Ga", "Ga", "Ga", "Ga", "Ga", "Ga", "N", "N", "N", "N", "N", "N", "N", "Ga", "Ga", "Ga", "Ga", "Ga", "Ga", "Ga", "N", "N", "N", "N", "N", "N", "N", "Ga", "Ga", "Ga", "Ga", "Ga", "Ga", "Ga", "N", "N", "N", "N", "N", "N", "N", "Ga", "Ga", "Ga", "Ga", "Ga", "Ga", "Ga", "O", "O", "O", "O", "O", "O", "O", "O", "O", "Pd", "Pd", "Pd", "Pd", "Pd", "Pd", "Pd", "Pd", "Pd", "O", "O", "O", "O", "O", "O", "O", "O", "O", "Co", "Co", "Co", "Co", "Co", "Co", "Co", "Co", "Co", "O", "O", "O", "O", "O", "O", "O", "O", "O", "Pd", "Pd", "Pd", "Pd", "Pd", "Pd", "Pd", "Pd", "Pd"], "cartesian_positions_angstrom": [[-1.039, 4.942, -14.509], [-0.578, 2.148, -14.506], [1.611, 3.943, -14.509], [-3.72, 5.816, -14.477], [-1.589, 7.672, -14.475], [3.71, 5.829, -14.477], [-5.863, 3.944, -14.469], [1.104, 6.753, -14.472], [-3.218, 3.098, -14.471], [-1.596, 3.416, -13.571], [1.021, 2.429, -13.569], [0.568, 5.188, -13.571], [-1.083, 0.609, -13.529], [-2.119, 6.147, -13.53], [3.196, 4.275, -13.53], [-6.37, 2.421, -13.507], [-4.283, 4.299, -13.507], [-3.701, 1.552, -13.508], [-0.002, 3.68, -12.651], [4.782, 4.598, -12.52], [-2.089, 1.944, -12.509], [-0.459, 6.354, -12.51], [2.544, 2.739, -12.509], [-4.783, 2.758, -12.507], [0.457, 0.826, -12.496], [-2.702, 4.709, -12.496], [2.242, 5.501, -12.498], [3.144, 5.499, -10.709], [-3.146, 5.489, -10.708], [0.006, 0.046, -10.708], [-1.617, 2.693, -10.701], [-0.042, 5.573, -10.702], [1.664, 2.767, -10.701], [-4.781, 2.758, -10.598], [0.002, 3.677, -10.11], [-1.616, 6.476, -10.056], [3.234, 3.678, -10.056], [-1.615, 0.877, -10.056], [-3.174, 3.653, -10.032], [-6.362, 3.7, -10.032], [1.567, 6.439, -10.032], [0.001, 3.678, -8.12], [-1.601, 6.45, -8.094], [3.202, 3.68, -8.094], [-1.599, 0.905, -8.094], [1.585, 6.435, -8.075], [-3.179, 3.671, -8.075], [-6.374, 3.689, -8.075], [-1.583, 2.749, -7.47], [1.596, 2.771, -7.47], [-0.013, 5.513, -7.47], [0.001, 0.0, -7.459], [-3.185, 5.515, -7.459], [3.184, 5.518, -7.459], [-4.783, 2.757, -7.454], [-4.782, 2.76, -5.499], [-3.187, 5.521, -5.502], [-1.588, 2.758, -5.509], [-0.004, 5.518, -5.509], [0.001, -0.0, -5.502], [1.595, 2.766, -5.509], [3.188, 5.521, -5.502], [-6.377, 3.684, -4.874], [3.189, 3.68, -4.872], [-3.185, 3.678, -4.874], [-1.594, 6.442, -4.872], [-1.595, 0.919, -4.872], [0.0, 3.68, -4.873], [1.591, 6.439, -4.874], [-6.377, 3.682, -2.917], [3.188, 3.682, -2.917], [-3.188, 3.682, -2.917], [-1.594, 6.443, -2.917], [-1.594, 0.92, -2.917], [0.0, 3.682, -2.917], [1.594, 6.443, -2.917], [-4.783, 2.761, -2.277], [-3.188, 5.522, -2.277], [-1.594, 2.761, -2.277], [0.0, 5.522, -2.277], [0.0, 0.0, -2.277], [1.594, 2.761, -2.277], [3.188, 5.522, -2.277], [-4.783, 2.761, -0.32], [-3.188, 5.522, -0.32], [-1.594, 2.761, -0.32], [0.0, 5.522, -0.32], [0.0, 0.0, -0.32], [1.594, 2.761, -0.32], [3.188, 5.522, -0.32], [-6.377, 3.682, 0.32], [3.188, 3.682, 0.32], [-3.188, 3.682, 0.32], [-1.594, 6.443, 0.32], [-1.594, 0.92, 0.32], [0.0, 3.682, 0.32], [1.594, 6.443, 0.32], [-6.377, 3.682, 2.277], [3.188, 3.682, 2.277], [-3.188, 3.682, 2.277], [-1.594, 6.443, 2.277], [-1.594, 0.92, 2.277], [0.0, 3.682, 2.277], [1.594, 6.443, 2.277], [-4.783, 2.761, 2.917], [-3.188, 5.522, 2.917], [-1.594, 2.761, 2.917], [0.0, 5.522, 2.917], [0.0, 0.0, 2.917], [1.594, 2.761, 2.917], [3.188, 5.522, 2.917], [-4.78, 2.764, 4.861], [-3.188, 5.527, 4.861], [-1.591, 2.766, 4.866], [0.001, 5.526, 4.862], [0.002, 0.0, 4.866], [1.594, 2.763, 4.861], [3.186, 5.526, 4.866], [-6.373, 3.684, 5.509], [3.186, 3.681, 5.509], [-3.19, 3.688, 5.509], [-1.594, 6.439, 5.516], [-1.594, 0.923, 5.505], [0.005, 3.687, 5.516], [1.589, 6.448, 5.516], [3.178, 3.676, 7.447], [-6.364, 3.681, 7.447], [-3.191, 3.699, 7.447], [-1.594, 0.924, 7.445], [-1.594, 6.434, 7.458], [0.011, 3.692, 7.458], [1.584, 6.453, 7.458], [-1.584, 8.282, 8.077], [3.178, 5.52, 8.077], [-1.596, 2.776, 8.077], [-3.201, 5.538, 8.127], [1.59, 2.749, 8.127], [-4.767, 2.769, 8.127], [-0.0, 5.526, 8.151], [-1.558, 8.27, 9.992], [3.154, 5.508, 9.993], [-1.595, 2.809, 9.993], [-3.225, 5.568, 10.067], [1.579, 2.717, 10.068], [-4.73, 2.78, 10.068], [0.001, 5.53, 10.102], [-1.594, 0.926, 10.549], [-1.62, 6.469, 10.737], [-0.005, 3.656, 10.738], [1.625, 6.461, 10.738], [3.117, 3.705, 10.747], [-6.356, 3.617, 10.747], [-3.138, 3.741, 10.747], [-1.595, 0.928, 12.401], [-1.698, 6.547, 12.665], [-0.032, 3.553, 12.666], [1.73, 6.488, 12.666], [2.833, 3.766, 12.68], [-6.267, 3.341, 12.68], [-2.943, 3.956, 12.68], [-1.504, 2.53, 13.229], [3.352, 5.725, 13.23], [6.124, 5.572, 13.229], [-3.551, 5.824, 13.24], [-4.346, 2.935, 13.24], [1.522, 2.307, 13.238], [0.092, 7.052, 13.269], [-1.365, 4.848, 13.271], [1.273, 4.688, 13.272], [-3.912, 3.237, 15.333], [-4.028, 6.049, 15.334], [1.567, 1.782, 15.331], [-1.19, 2.461, 15.348], [3.254, 6.032, 15.349], [5.908, 5.333, 15.346], [0.394, 7.058, 15.37], [1.128, 4.423, 15.374], [-1.522, 5.105, 15.372], [-3.727, 3.376, 17.324], [1.591, 1.55, 17.321], [0.525, 7.059, 17.343], [-1.067, 2.46, 17.334], [5.84, 5.224, 17.332], [-1.593, 5.218, 17.347], [3.188, 6.141, 17.336], [3.724, 3.381, 17.325], [1.063, 4.308, 17.348], [-2.13, 3.685, 18.292], [-4.786, 4.609, 18.282], [-4.254, 1.848, 18.29], [0.53, 2.768, 18.289], [-6.913, 2.771, 18.283], [-0.003, 5.529, 18.304], [-1.598, 0.927, 18.292], [-2.662, 6.449, 18.29], [2.657, 4.609, 18.294], [-0.536, 3.992, 19.261], [-3.192, 4.914, 19.253], [-2.661, 2.154, 19.256], [2.126, 3.074, 19.254], [-5.318, 3.078, 19.243], [1.595, 5.838, 19.263], [-0.0, 1.236, 19.245], [-1.066, 6.762, 19.251], [4.252, 4.916, 19.257], [-5.31, 3.055, 21.235], [0.01, 1.247, 21.236], [-1.085, 6.76, 21.239], [-2.659, 2.148, 21.255], [4.237, 4.926, 21.258], [-3.196, 4.913, 21.253], [1.587, 5.817, 21.261], [2.141, 3.075, 21.256], [-0.533, 3.996, 21.258]]}, "structure_relaxed_in_r2scan": {"lattice_angstrom": [[6.377, 5.523, 0.0], [-7.971, 2.761, 0.0], [1.066, -3.674, 37.784]], "species": ["O", "O", "O", "O", "O", "O", "O", "O", "O", "Co", "Co", "Co", "Co", "Co", "Co", "Co", "Co", "Co", "O", "O", "O", "O", "O", "O", "O", "O", "O", "Ga", "Ga", "Ga", "Ga", "Ga", "Ga", "Ga", "N", "N", "N", "N", "N", "N", "N", "Ga", "Ga", "Ga", "Ga", "Ga", "Ga", "Ga", "N", "N", "N", "N", "N", "N", "N", "Ga", "Ga", "Ga", "Ga", "Ga", "Ga", "Ga", "N", "N", "N", "N", "N", "N", "N", "Ga", "Ga", "Ga", "Ga", "Ga", "Ga", "Ga", "N", "N", "N", "N", "N", "N", "N", "Ga", "Ga", "Ga", "Ga", "Ga", "Ga", "Ga", "N", "N", "N", "N", "N", "N", "N", "Ga", "Ga", "Ga", "Ga", "Ga", "Ga", "Ga", "N", "N", "N", "N", "N", "N", "N", "Ga", "Ga", "Ga", "Ga", "Ga", "Ga", "Ga", "N", "N", "N", "N", "N", "N", "N", "Ga", "Ga", "Ga", "Ga", "Ga", "Ga", "Ga", "N", "N", "N", "N", "N", "N", "N", "Ga", "Ga", "Ga", "Ga", "Ga", "Ga", "Ga", "N", "N", "N", "N", "N", "N", "N", "Ga", "Ga", "Ga", "Ga", "Ga", "Ga", "Ga", "O", "O", "O", "O", "O", "O", "O", "O", "O", "Pd", "Pd", "Pd", "Pd", "Pd", "Pd", "Pd", "Pd", "Pd", "O", "O", "O", "O", "O", "O", "O", "O", "O", "Co", "Co", "Co", "Co", "Co", "Co", "Co", "Co", "Co", "O", "O", "O", "O", "O", "O", "O", "O", "O", "Pd", "Pd", "Pd", "Pd", "Pd", "Pd", "Pd", "Pd", "Pd"], "cartesian_positions_angstrom": [[-1.045, 4.939, -14.526], [-0.569, 2.146, -14.525], [1.612, 3.954, -14.527], [-3.725, 5.821, -14.493], [-1.587, 7.667, -14.492], [3.716, 5.834, -14.494], [-5.86, 3.945, -14.483], [1.104, 6.755, -14.485], [-3.217, 3.099, -14.484], [-1.59, 3.413, -13.586], [1.026, 2.435, -13.585], [0.565, 5.19, -13.586], [-1.076, 0.609, -13.544], [-2.121, 6.147, -13.544], [3.197, 4.283, -13.546], [-6.371, 2.422, -13.519], [-4.28, 4.303, -13.519], [-3.697, 1.552, -13.52], [-0.001, 3.68, -12.651], [4.781, 4.6, -12.508], [-2.083, 1.945, -12.508], [-0.462, 6.349, -12.507], [2.542, 2.744, -12.507], [-4.783, 2.759, -12.507], [0.454, 0.825, -12.492], [-2.7, 4.713, -12.492], [2.243, 5.501, -12.493], [3.15, 5.499, -10.726], [-3.15, 5.499, -10.726], [0.0, 0.044, -10.724], [-1.619, 2.7, -10.719], [-0.04, 5.572, -10.718], [1.658, 2.769, -10.718], [-4.783, 2.76, -10.61], [-0.0, 3.68, -10.101], [-1.616, 6.478, -10.052], [3.23, 3.681, -10.052], [-1.615, 0.883, -10.052], [-3.173, 3.658, -10.03], [-6.365, 3.705, -10.03], [1.567, 6.44, -10.031], [-0.0, 3.681, -8.127], [-1.603, 6.452, -8.104], [3.202, 3.683, -8.104], [-1.599, 0.907, -8.104], [1.583, 6.437, -8.086], [-3.179, 3.674, -8.086], [-6.375, 3.692, -8.086], [-1.584, 2.751, -7.463], [1.596, 2.774, -7.463], [-0.013, 5.517, -7.463], [0.002, 0.004, -7.453], [-3.186, 5.518, -7.453], [3.184, 5.521, -7.453], [-4.783, 2.76, -7.449], [-4.783, 2.761, -5.503], [-3.188, 5.521, -5.506], [-1.589, 2.758, -5.512], [-0.005, 5.519, -5.512], [0.0, 0.0, -5.506], [1.594, 2.766, -5.512], [3.188, 5.522, -5.506], [-6.377, 3.685, -4.866], [3.189, 3.681, -4.865], [-3.185, 3.679, -4.866], [-1.594, 6.443, -4.865], [-1.595, 0.92, -4.865], [0.0, 3.681, -4.866], [1.591, 6.44, -4.866], [-6.377, 3.682, -2.917], [3.188, 3.682, -2.917], [-3.188, 3.682, -2.917], [-1.594, 6.443, -2.917], [-1.594, 0.92, -2.917], [0.0, 3.682, -2.917], [1.594, 6.443, -2.917], [-4.783, 2.761, -2.277], [-3.188, 5.522, -2.277], [-1.594, 2.761, -2.277], [0.0, 5.522, -2.277], [0.0, 0.0, -2.277], [1.594, 2.761, -2.277], [3.188, 5.522, -2.277], [-4.783, 2.761, -0.32], [-3.188, 5.522, -0.32], [-1.594, 2.761, -0.32], [0.0, 5.522, -0.32], [0.0, 0.0, -0.32], [1.594, 2.761, -0.32], [3.188, 5.522, -0.32], [-6.377, 3.682, 0.32], [3.188, 3.682, 0.32], [-3.188, 3.682, 0.32], [-1.594, 6.443, 0.32], [-1.594, 0.92, 0.32], [0.0, 3.682, 0.32], [1.594, 6.443, 0.32], [-6.377, 3.682, 2.277], [3.188, 3.682, 2.277], [-3.188, 3.682, 2.277], [-1.594, 6.443, 2.277], [-1.594, 0.92, 2.277], [0.0, 3.682, 2.277], [1.594, 6.443, 2.277], [-4.783, 2.761, 2.917], [-3.188, 5.522, 2.917], [-1.594, 2.761, 2.917], [0.0, 5.522, 2.917], [0.0, 0.0, 2.917], [1.594, 2.761, 2.917], [3.188, 5.522, 2.917], [-4.782, 2.762, 4.864], [-3.19, 5.524, 4.864], [-1.592, 2.764, 4.869], [-0.0, 5.523, 4.865], [0.001, -0.003, 4.869], [1.593, 2.76, 4.864], [3.185, 5.524, 4.869], [-6.373, 3.682, 5.506], [3.185, 3.679, 5.506], [-3.19, 3.686, 5.506], [-1.595, 6.437, 5.514], [-1.594, 0.921, 5.502], [0.005, 3.686, 5.514], [1.588, 6.447, 5.513], [3.176, 3.673, 7.454], [-6.364, 3.678, 7.453], [-3.192, 3.698, 7.454], [-1.595, 0.921, 7.45], [-1.595, 6.431, 7.464], [0.01, 3.689, 7.465], [1.582, 6.451, 7.464], [-1.585, 8.279, 8.067], [3.178, 5.517, 8.066], [-1.596, 2.773, 8.067], [-3.202, 5.536, 8.119], [1.589, 2.745, 8.119], [-4.767, 2.767, 8.118], [-0.001, 5.524, 8.145], [-1.558, 8.264, 9.998], [3.15, 5.503, 9.996], [-1.595, 2.805, 9.997], [-3.227, 5.564, 10.08], [1.578, 2.711, 10.08], [-4.731, 2.776, 10.079], [-0.001, 5.524, 10.118], [-1.596, 0.921, 10.523], [-1.622, 6.466, 10.72], [-0.006, 3.65, 10.718], [1.624, 6.458, 10.718], [3.115, 3.703, 10.726], [-6.359, 3.611, 10.728], [-3.136, 3.736, 10.725], [-1.596, 0.922, 12.384], [-1.707, 6.542, 12.675], [-0.031, 3.54, 12.673], [1.732, 6.492, 12.672], [2.831, 3.774, 12.694], [-6.275, 3.332, 12.695], [-2.934, 3.947, 12.692], [-1.519, 2.524, 13.184], [3.357, 5.71, 13.188], [6.129, 5.58, 13.19], [-3.538, 5.812, 13.174], [-4.359, 2.92, 13.176], [1.519, 2.319, 13.178], [0.08, 7.038, 13.236], [-1.353, 4.839, 13.236], [1.267, 4.7, 13.231], [-3.913, 3.223, 15.31], [-4.032, 6.03, 15.31], [1.565, 1.798, 15.311], [-1.197, 2.454, 15.338], [3.258, 6.009, 15.337], [5.908, 5.346, 15.333], [0.383, 7.061, 15.355], [1.119, 4.437, 15.36], [-1.526, 5.092, 15.357], [-3.72, 3.374, 17.32], [1.598, 1.552, 17.317], [0.528, 7.06, 17.336], [-1.06, 2.46, 17.335], [5.844, 5.224, 17.326], [-1.589, 5.212, 17.341], [3.192, 6.137, 17.333], [3.726, 3.375, 17.322], [1.068, 4.309, 17.347], [-2.125, 3.683, 18.302], [-4.78, 4.607, 18.291], [-4.25, 1.847, 18.296], [0.536, 2.768, 18.299], [-6.909, 2.771, 18.289], [0.002, 5.528, 18.31], [-1.593, 0.925, 18.3], [-2.658, 6.446, 18.294], [2.663, 4.607, 18.304], [-0.532, 3.992, 19.272], [-3.188, 4.913, 19.265], [-2.659, 2.15, 19.267], [2.132, 3.07, 19.268], [-5.315, 3.073, 19.254], [1.598, 5.835, 19.273], [0.004, 1.235, 19.257], [-1.064, 6.762, 19.259], [4.258, 4.912, 19.267], [-5.307, 3.054, 21.253], [0.014, 1.249, 21.254], [-1.08, 6.761, 21.255], [-2.657, 2.15, 21.271], [4.242, 4.928, 21.275], [-3.19, 4.916, 21.27], [1.59, 5.814, 21.278], [2.146, 3.075, 21.275], [-0.528, 3.995, 21.274]]}}], "notes_on_the_results": {"notes": ["at electron barriers under 0.29 eV the Fermi level is inside r²SCAN's own conduction band, whose electrons may hold the barrier up", "a negative interface energy may mean that the two crystals gain by reacting, or may come from where a free chemical potential was put in its range. The barrier is that of the arrangements found, and another search could give a different one", "the search could add or remove atoms at the chemical potentials given, as if from a reservoir, and the interface energy includes what that gained; had the two crystals been their only source, with pure elements left over, the same cells would give 0.63 J/m², or less if those elements reacted in turn"]}, "run_times": ["structure search with the learned potential PET-MAD, 2 runs (93 to 214 atoms): 440 to 1,400 s each on 16 vCPUs (AMD EPYC).", "r²SCAN relaxation in our DFT code (214 atoms): 381 s on 16 vCPUs (AMD EPYC).", "r²SCAN single point in our DFT code (214 atoms): 1,623 s on 16 vCPUs (AMD EPYC)."]}